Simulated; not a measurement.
{"formula": "NaBeZnAs2", "space_group": "C2/m", "property": "electric field gradients and quadrupole couplings", "method": {"name": "r²SCAN", "program": "dft", "known_error": "In our tests on 74 crystals, 83 quadrupole couplings of various elements lay typically 10% from the measured ones, and within 25% four times in five, though small ones can be far off."}, "notes": ["The gradients are for atoms at rest. Vzz is the tensor's principal value of largest size. A coupling is the size of eQVzz/h, for the isotope's tabulated quadrupole moment Q (Stone, IAEA, INDC(NDS)-0833, 2021). A site's number counts its element's sites in the structure's order."], "caution": "Some of these results are doubtful; see the notes after them.", "structure": {"cell": {"a": 12.23, "b": 4.039, "c": 8.115, "beta": 114.23}, "sites": [["Na", "4i", 0.2042, 0, 0.1413], ["Be", "4i", 0.0141, 0, 0.7129], ["Zn", "4i", 0.3591, 0, 0.59], ["As", "4i", 0.1495, 0, 0.5885], ["As", "4i", 0.4565, 0, 0.1169]], "relaxed_in": "r²SCAN", "starting_structure": "a calculated one from the Alexandria database"}, "values": {"sites": {"Na": {"Vzz_1e21_V_per_m2": 0.81, "asymmetry": 0.24, "isotope": "23Na", "quadrupole_coupling_size_MHz": 2.05, "highest_NQR_line_MHz": 1.03}, "Be": {"Vzz_1e21_V_per_m2": -0.108, "asymmetry": 0.61, "isotope": "9Be", "quadrupole_coupling_size_MHz": 0.138, "highest_NQR_line_MHz": 0.073}, "Zn": {"Vzz_1e21_V_per_m2": 2.31, "asymmetry": 0.84, "isotope": "67Zn", "quadrupole_coupling_size_MHz": 6.8, "highest_NQR_line_MHz": 1.85}, "As1": {"Vzz_1e21_V_per_m2": 4.56, "asymmetry": 0.59, "Vzz_axis": "at 78° to its shortest bond (to Be)", "isotope": "75As", "quadrupole_coupling_size_MHz": 34.3, "highest_NQR_line_MHz": 18.1}, "As2": {"Vzz_1e21_V_per_m2": 23.3, "asymmetry": 0.08, "Vzz_axis": "towards a neighbouring As", "isotope": "75As", "quadrupole_coupling_size_MHz": 175, "highest_NQR_line_MHz": 87.5}}}, "ground_state": {"method": "r²SCAN", "program": "dft", "energy_above_hull_meV_per_atom": 51, "magnetic_order": "none"}, "notes_on_the_results": {"notes": ["By Löwdin's projections, As1's p orbital along the axis of Vzz holds 1.34 electrons, and the two across it 1.47 each on average; As2's p orbital along the axis of Vzz holds 1.00 electrons, and the two across it 1.43 each on average. These counts move charge from anions to cations, so they compare only between sites with like neighbours, and to about 0.03 electron. In our tests such counts followed large changes of a gradient, but not always those of about 10%.", "Where the asymmetry is near 1, Vzz's sign and axis say little.", "The remaining notes are on the crystal's structure and ground state.", "In r²SCAN, a gap as narrow as this crystal's is often half the real one, or less."]}, "run_times": {"this_property": ["r²SCAN single point with electric field gradients (10 atoms, 240 k-points): 30 s on 4 vCPUs (Intel Xeon).", "r²SCAN single point (10 atoms, 240 k-points): 40 s on 4 vCPUs (Intel Xeon).", "Together these used 4.7 vCPU-minutes."]}}